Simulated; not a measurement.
{"title": "La dissolved in Ti", "series": ["Guests in Ti, on the host's site", "La in elemental metals, on the host's site"], "method": "Plane-wave PAW DFT in our DFT code, in a neutral periodic cell of the ideal crystal, of fixed size, at 0 K, with no zero-point energy or spin–orbit coupling. The learned potential PET-OMat-S 1.0 proposed starting structures, and gives none of the values. r²SCAN relaxed them with quicker settings: a 2×2×2 k-mesh, a smearing of 0.2 eV, coarser grids, larger cores for a host's late metals, and plane waves that fade out around 390 eV. r²SCAN's energies are single points at those structures, on a 6×6×5 mesh (interpolated from a coarser one) with that cutoff at 390 eV and a search for lower electronic and magnetic states, and are extrapolated from a smearing of 0.1 eV to none. PBEsol, RPBE and optB86b-vdW gave single points on the coarse mesh, with spin only where r²SCAN has moments and with those structures stretched to each one's own lattice, and take r²SCAN's correction for the mesh.", "definitions": "A solution energy is that of putting one guest atom in the crystal, and is positive where that costs energy. The guest comes from double hexagonal close-packed La. A removed host atom joins the host. A relaxation volume is by how much the defect would swell the crystal at a fixed shape (which the bulk modulus also assumes), from the cell's pressure. The strain energy is roughly what that swelling would take off the solution energy, and hasn't been taken off. A route's highest saddle includes the making of any vacancy, and so is its activation energy in equilibrium, along its easiest direction. Routes and sites that aren't listed aren't compared, and may be lower.", "known_errors": "These solution energies haven't been checked against measurements. In metals, solutes' activation energies by vacancies were on average 6% off the measured ones, and their differences 74%. That misses our mark for the differences. In tests, a final mesh 1.6 times as dense moved 9 solution energies by 0.03 eV on average (0.9% of their size, and 0.06 eV at most). Cells of twice the size moved 15 solution energies by 0.05 eV on average (1.4% of their size, and 0.19 eV at most). VASP in our DFT code's place moved 9 solution energies by 0.01 eV on average (0.3% of their size, and 0.03 eV at most).", "host": {"name": "Ti", "structure": "hexagonal close-packed", "space_group": "P6_3/mmc (194)", "r²SCAN lattice constants, Å": [2.936, 2.936, 4.639], "r²SCAN bulk modulus, GPa": 117, "supercell": "96 sites, at least 11.74 Å from their images"}, "sites": {"on the Ti site": {"solution energy, eV": {"r²SCAN": 1.76, "PBEsol": 1.58, "RPBE": 1.69, "optB86b-vdW": 1.62}, "agreement": "r²SCAN, PBEsol, RPBE and optB86b-vdW put it from 1.58 to 1.76 eV, a spread of 10% of r²SCAN's value.", "in r²SCAN": {"guest's nearest atoms' distances, Å": {"Ti": [3.01, 3.01, 3.01, 3.02, 3.02, 3.02, 3.03, 3.03, 3.03, 3.04, 3.04, 3.04]}, "guest's moment, μB": 0.0, "relaxation volume, Å³": 13.1, "those distances in the perfect crystal, Å": {"Ti": [2.87, 2.87, 2.87, 2.87, 2.87, 2.87, 2.94, 2.94, 2.94, 2.94, 2.94, 2.94]}, "guest's distance from the site, Å": 0.01, "largest move of a host atom, Å": 0.15, "strain energy of the fixed cell, eV": 0.04, "atoms around the guest (x y z from it, Å)": "Ti -1.57 -0.90 2.41; Ti 1.57 -0.90 2.41; Ti 0.00 1.81 2.41; Ti 1.56 -0.90 -2.41; Ti -1.57 -0.90 -2.41; Ti 0.00 1.81 -2.41; Ti -1.55 -2.61 0.00; Ti 3.03 -0.02 0.00; Ti 1.54 -2.61 0.00; Ti 1.49 2.65 0.00; Ti -3.04 -0.02 0.00; Ti -1.50 2.64 0.00"}}}, "compared": {"each route's highest saddle over the guest on its lowest site, eV": {"by vacancies": {"r²SCAN": 2.4, "PBEsol": 2.3, "RPBE": 2.23, "optB86b-vdW": 2.26}}}, "run_times": ["r²SCAN relaxation of the perfect supercell, in our DFT code (96 atoms): 96 s on 16 vCPUs (AMD EPYC).", "r²SCAN single points at the full cutoff, on the fine mesh with a search for lower electronic states, and on the coarse mesh, in our DFT code (96 atoms): 514 s on 16 vCPUs (AMD EPYC).", "single points in PBEsol, RPBE, optB86b-vdW, in our DFT code (96 atoms): 118 s on 8 vCPUs (AMD EPYC).", "relaxations of a reference crystal or molecule in each functional, in our DFT code, 4 runs (2 to 4 atoms): 6 to 21 s each on 8 vCPUs (AMD EPYC).", "a search for single sites' forms with the learned potential PET-OMat-S 1.0, which only proposes structures (96 atoms): 49 s on 4 vCPUs (AMD EPYC).", "r²SCAN relaxations of one site, in our DFT code (96 atoms): 138 s on 8 vCPUs (AMD EPYC 9755).", "r²SCAN single points at the full cutoff, on the fine mesh with a search for lower electronic states, and on the coarse mesh, in our DFT code (96 atoms): 38 s on one H100.", "single points in PBEsol, RPBE, optB86b-vdW, in our DFT code (96 atoms): 13 s on one H100."]}